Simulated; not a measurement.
{"formula": "Ba8As3PBr4", "space_group": "R-3m", "property": "Bader charges", "method": {"name": "r²SCAN+rVV10, with Bader's analysis of the density", "program": "our DFT code", "known_error": "In our tests on over 100 crystals, our DFT code's and VASP's mean charges of an element differed by 0.01 e in the median, and by about 0.3 e at most, in perchlorates, where our DFT code's match a calculation with all the electrons."}, "notes": ["A Bader charge is not an oxidation state: in a salt it's usually smaller, and in an alloy it also counts how the atoms share the space.", "Our own script averages the atoms' charges, and gives any maximum of the density on a bond between two like atoms of a non-metal or metalloid to those atoms.", "The remaining notes are on the crystal's structure and ground state.", "The gap in r²SCAN+rVV10 is typically 20 to 30% too narrow, by our tests."], "values": {"mean_charges_e": {"Ba": 1.36, "As": -1.87, "P": -1.9, "Br": -0.85}, "mean_basin_volumes_Å3": {"Ba": 30.2, "As": 46.9, "P": 44.5, "Br": 44.3}}, "structure": {"cell": {"a": 9.477, "c": 23.3}, "sites": [["Ba", "6c", 0, 0, 0.2401], ["Ba", "18h", 0.165, 0.835, 0.5729], ["As", "9d", 0.5, 0, 0.5], ["P", "3b", 0, 0, 0.5], ["Br", "3a", 0, 0, 0], ["Br", "9e", 0.5, 0, 0]], "relaxed_in": "r²SCAN+rVV10", "starting_structure": "a calculated one from the Alexandria database"}, "ground_state": {"method": "r²SCAN+rVV10", "program": "our DFT code", "energy_above_hull_meV_per_atom": 1, "magnetic_order": "none"}, "run_times": {"this_property": ["Our DFT code, r²SCAN+rVV10 single point with Bader charges (16 atoms, 4×4×4 k-mesh): 60 s on 4 vCPUs (Intel Xeon)."]}}